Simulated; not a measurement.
{"formula": "V3O5F", "space_group": "Pm", "property": "magnetocrystalline anisotropy and orbital moments", "method": {"name": "r²SCAN with spin–orbit coupling, by second variation with a local stand-in for r²SCAN's exchange–correlation kernel in the spins' response", "program": "dft", "known_error": "On insulators with first-row d³ or high-spin d⁵ ions in our tests, it missed the measured anisotropy by up to 0.35 meV per magnetic atom."}, "notes": ["The finest k-mesh has 1,600 points, with 108 empty bands and a smearing of 0.1 eV.", "An element's sites are numbered as they come in the structure.", "The remaining notes are on the crystal's structure and ground state.", "In our tests on oxides, the gap in r²SCAN with a U missed measured ones by 0.5 eV on average, and was about as often too wide as too narrow.", "r²SCAN+U can choose the wrong magnetic order, or give one to a crystal that really has none."], "caution": "Some of these results are doubtful; see the notes after them.", "values": {"anisotropy_constant_MJ_per_m3": null}, "structure": {"cell": {"a": 6.362, "b": 3.003, "c": 10.106, "beta": 108.27}, "sites": [["V", "1a", 0, 0, 0], ["V", "1a", 0.326, 0, 0.6525], ["V", "1a", 0.6417, 0, 0.3007], ["V", "1b", 0.1564, 0.5, 0.3266], ["V", "1b", 0.4567, 0.5, 0.9766], ["V", "1b", 0.8349, 0.5, 0.6733], ["O", "1a", 0.073, 0, 0.1976], ["O", "1a", 0.2079, 0, 0.4586], ["O", "1a", 0.4118, 0, 0.8479], ["O", "1a", 0.55, 0, 0.1202], ["O", "1a", 0.8731, 0, 0.7928], ["O", "1b", 0.1033, 0.5, 0.6563], ["O", "1b", 0.1799, 0.5, 0.9929], ["O", "1b", 0.4452, 0.5, 0.3243], ["O", "1b", 0.515, 0.5, 0.6511], ["O", "1b", 0.8413, 0.5, 0.3273], ["F", "1a", 0.7446, 0, 0.5274], ["F", "1b", 0.7803, 0.5, 0.9926]], "relaxed_in": "r²SCAN+U (U = 1 eV on V)", "starting_structure": "a calculated one from the Materials Project"}, "ground_state": {"method": "r²SCAN+U", "program": "dft", "energy_above_hull_meV_per_atom": 18, "magnetic_order": "ferromagnetic"}, "notes_on_the_results": {"notes": ["None of the figures below is given as a value, since r²SCAN loses the gap that the crystal has in its ground state.", "Spin–orbit coupling is added to the collinear state by second variation. In r²SCAN the spin moments within atomic spheres are V1 1.39, V2 1.00, V3 0.88, V4 0.93, V5 1.29, V6 0.93, O1 −0.06, O2 −0.07, O3 −0.09, O4 −0.09, O5 −0.04, O6 −0.08, O7 −0.08, O8 −0.07, O9 −0.06, O10 −0.06 μB. This calculation leaves out the U, so its moments and gap differ from the ground state's. The net spin moment gives μ₀M = 0.51 T.", "The easiest direction comes out as b. Spins along [1 0 −0.19] cost 0.0172 meV per magnetic atom more, and along [0.90 0 1], the hardest, 0.0241. The barrier between the first two is K = 0.090 MJ/m³, to within about 0.008 from the k-points and their smearing.", "Orbital moments within atomic spheres, in second variation, with the spins along b and then along [1 0 −0.19], and positive where parallel to the atom's spin: V1 −0.030 and −0.021; V2 −0.021 and −0.025; V3 −0.020 and −0.020; V4 −0.023 and −0.023; V5 −0.031 and −0.037; V6 −0.019 and −0.023 μB.", "The remaining notes are on the crystal's structure and ground state.", "The crystal lies 18 meV per atom above another structure of this formula, one from the Materials Project in space group Pmn2_1."]}, "run_times": {"this_property": ["r²SCAN single point with force-theorem magnetic anisotropy, 3 runs (18 atoms, spin-polarised): from 67 s (72 k-points) to 4.1 min (200 k-points, 1,600-point k-mesh for the non-self-consistent bands) on 16 vCPUs, summing to 6.4 min.", "pymatgen, Ewald sums of magnetic dipoles: 1 s on 4 vCPUs (AMD EPYC).", "Together these used 1.7 vCPU-hours."]}}